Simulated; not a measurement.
{"formula": "Mg4Pt2AgAu", "space_group": "R-3m", "property": "optical response and colour of a metal", "method": {"name": "r²SCAN", "program": "dft", "known_error": "In our tests on 21 metals, its reflectance near 633 nm missed the measured one by 4 percentage points in the median, but by 19 to 28 in copper, TiN and AuAl₂, and in an earlier test by 38 in VN."}, "notes": ["The spectrum is that of independent particles, without local fields or spin–orbit coupling. The free electrons' damping isn't calculated, but taken as 0.1 eV. The transitions between bands are smeared by 0.1 eV, and their lifetimes, which would smooth peaks and dips, are left out.", "A reflectance is a flat surface's at normal incidence, and the colour is that of its mirror reflection in daylight. They and ε are means over polarisations. The film is free-standing and has that mean ε, and the sunlight is AM1.5G. The sphere is far smaller than the wavelength, and a value for a range is a mean over photon energy. The dip is the lowest clear local minimum from 390 to 750 nm, and its place is only rough.", "The lowest plasmon is taken as the first energy at which ε₁ rises through zero with an ε₂ under 2, or under 5 if that zero is sharp. The strongest peak of energy loss can lie far higher. Over 8 eV ε₁ often grazes zero, so the plasmon can be many eV wide, and another zero could have counted. Its energy hasn't been tested against measurement."], "structure": {"cell": {"a": 4.535, "c": 22.226}, "sites": [["Mg", "6c", 0, 0, 0.126], ["Mg", "6c", 0, 0, 0.3759], ["Pt", "6c", 0, 0, 0.2513], ["Ag", "3a", 0, 0, 0], ["Au", "3b", 0, 0, 0.5]], "relaxed_in": "r²SCAN", "starting_structure": "a calculated one from the Alexandria database"}, "values": {"unscreened_plasma_energy_of_free_electrons_eV": 7.26, "least_unscreened_plasma_energy_over_polarisations_eV": 7.17, "polarisation_of_plasmon_and_onset": "none, as they are those of the mean ε", "lowest_plasmon_eV": 14.33, "interband_onset_eV": null, "reflectance_percent": {"450 nm": 72, "550 nm": 75, "633 nm": 72, "650 nm": 74}, "permittivity_at_633_nm": {"ε1": -14, "ε2": 14}, "dip_in_reflectance": {"wavelength_nm": 610, "reflectance_percent": 72}, "interband_ε2": {"0.5 eV": 89, "0.75 eV": 40, "1 eV": 28, "1.25 eV": 22, "1.5 eV": 15, "2 eV": 14, "3 eV": 5.7, "5 eV": 2.6}, "plasmonic_quality_−ε1/ε2_at_633_nm": 1.0, "colour_CIELAB": {"L*": 89, "a*": -3, "b*": 2, "C*": 3}, "sunlight_absorbed_by_an_opaque_piece_percent": 20, "daylight_through_a_10_nm_film_percent": 27, "width_of_hyperbolic_range_eV": 0.0, "absorption_of_a_small_sphere_in_water_um2_per_um3": {"400 to 700 nm": 19, "700 to 1350 nm": 2.4}, "mean_interband_ε2_from_800_to_2500_nm": 33}, "ground_state": {"method": "r²SCAN", "program": "dft", "energy_above_hull_meV_per_atom": 10, "magnetic_order": "none"}, "notes_on_the_results": {"notes": ["The free electrons' plasma energy is 7.26 eV (7.3 across c and 7.2 along c). The mean ε₁ first rises through zero at 5.72 eV, but with an ε₂ of 2.9 that is too damped to count as a plasmon. With such a loss a zero counts only if its width is under a fifth of its energy, and this one's width is 4.07 eV. The lowest zero that is sharp, or has little loss, is the plasmon at 14.33 eV.", "Up to 8 eV, the mean ε₂ of the transitions between bands has a local peak of 3.5 at 6.3 eV. It is already over 1 at 0.3 eV, the lowest energy that is looked at, so no onset is given. A clear window, in which it stays under 1 just above the plasmon, is looked for only where the plasmon lies under 5 eV.", "Between 0.5 and 5 eV, a small sphere of it in water absorbs with its most prominent peak at 4.80 eV, where its cross-section for each volume is 136 μm² per μm³ and ε is −2.0 + 2.9i. The sphere's plasmon needs ε₁ near −3.5 and a small ε₂."]}, "run_times": {"this_property": ["r²SCAN single point with independent-particle optics (8 atoms, 500 k-points, 109 bands, k·p interpolation between the k-points): 77 s on 4 vCPUs (AMD EPYC)."]}}